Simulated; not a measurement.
{"formula": "Au3P11", "space_group": "Cm", "property": "piezoelectric response", "method": {"name": "r²SCAN, from the Berry phases and stresses of strained cells, the Born charges and the vibrations at Γ, at 0 K", "program": "dft", "known_error": "In our tests of r²SCAN on three crystals like wurtzite, d₃₃ was 2 to 20% from the measured one, and a soft crystal's coefficients, or those whose electrons' and atoms' parts largely cancel, can be much further off."}, "notes": ["The coefficients are the independent ones of one domain, in Voigt's notation, with x along a and y in the plane of a and b. e is for a held strain, and d for a free crystal. Both change sign in the inverted crystal.", "The values leave out spin–orbit coupling."], "caution": "Some of these results are doubtful; see the notes after them.", "structure": {"cell": {"a": 12.907, "b": 7.536, "c": 6.506, "beta": 118.89}, "sites": [["Au", "2a", 0, 0, 0], ["Au", "2a", 0.3034, 0, 0.8752], ["Au", "2a", 0.6005, 0, 0.7998], ["P", "2a", 0.0996, 0, 0.7559], ["P", "2a", 0.5121, 0, 0.0583], ["P", "2a", 0.7823, 0, 0.7498], ["P", "4b", 0.0161, 0.2347, 0.5353], ["P", "4b", 0.0747, 0.2513, 0.2644], ["P", "4b", 0.2642, 0.2688, 0.5254], ["P", "4b", 0.3336, 0.3492, 0.292]], "relaxed_in": "r²SCAN", "starting_structure": "a calculated one from the Open Quantum Materials Database"}, "values": {"largest_longitudinal_e_C_per_m2": 0.45, "largest_longitudinal_d_pC_per_N": 4.5, "largest_shear_d_pC_per_N": 4.5, "size_of_hydrostatic_d_pC_per_N": 3.7, "largest_longitudinal_g_mV_m_per_N": 34.4, "largest_thickness_coupling_k2_percent": 1.4, "largest_shear_thickness_coupling_k2_percent": 0.7, "largest_clamped_film_e31f_C_per_m2": 0.2, "largest_harvesting_figure_GPa": 0.29, "e_C_per_m2": {"e11": -0.14, "e12": 0.08, "e13": 0.0, "e15": 0.16, "e24": -0.01, "e26": 0.0, "e31": 0.15, "e32": 0.18, "e33": 0.36, "e35": -0.13}, "d_pC_per_N": {"d11": -1.1, "d12": 0.8, "d13": 0.2, "d15": 4.5, "d24": -0.1, "d26": 0.1, "d31": 0.2, "d32": 0.4, "d33": 3.2, "d35": -3.4}, "elastic_constants_GPa": {"C11": 203, "C12": 19.8, "C13": 49.1, "C22": 109, "C23": 43.3, "C33": 104, "C44": 50.2, "C55": 39.3, "C66": 34.9, "C15": 13.4, "C25": -0.1, "C35": -0.2, "C46": -1.0}}, "ground_state": {"method": "r²SCAN", "program": "dft", "energy_above_hull_meV_per_atom": 20, "magnetic_order": "none"}, "notes_on_the_results": {"notes": ["The longitudinal e is largest in size along (x, y, z) = (−0.55, 0.00, 0.84), at +0.45 C/m². Of that, +0.28 comes from the electrons with the atoms held, and +0.17 from the atoms' shifts.", "A plate's most nearly longitudinal thickness vibration has a coupling k² of up to 1.4%, with the plate's normal along (x, y, z) = (−0.45, 0.00, 0.89). Along it, the static permittivity with the cell held is 14.6, and the stiffness against stretching is 112 GPa. A shear thickness vibration's k² is up to 0.7%, with the normal along (x, y, z) = (−0.97, 0.00, 0.25). Its motion is along (x, y, z) = (0.06, 0.00, 1.00), with an e of 0.19 C/m² in size and a stiffness at zero field of 42.9 GPa. The static permittivity along that normal is 14.1.", "In a film that its substrate holds in the plane, the transverse coefficient e₃₁,f, which is the charge on its faces for a stretch in the plane, is up to 0.20 C/m² in size, with the film's normal along (x, y, z) = (0.00, 0.75, 0.66). With that normal, e₃₁,f is +0.19 C/m² for a stretch along (x, y, z) = (−0.40, −0.60, 0.69), against +0.02 for one across that. Of the +0.19, +0.06 comes from the electrons with the atoms held, and +0.13 from the atoms' shifts. The harvesting figure e₃₁,f²/ε is up to 0.29 GPa, with the normal along (x, y, z) = (0.04, 0.75, 0.66), where the film's relative permittivity is 14.6.", "In size, the largest longitudinal d is 4.5 pC/N, along (x, y, z) = (−0.57, 0.00, 0.82). The largest voltage coefficient g of a plate with electrodes on its faces, which is d over the free crystal's permittivity, both along its normal, is 34.4 mV m/N, along (x, y, z) = (−0.59, 0.00, 0.81). The largest shear coefficient of any cut is 4.5 pC/N in size, with the field along (x, y, z) = (−1.00, 0.00, 0.07), and the shear in a plane that contains the field. The hydrostatic coefficient, which is the polarisation that an equal pressure on all sides gives, is 3.7 pC/N in size.", "A run warned that its k-mesh is coarse for the Berry phase, since the states at two neighbouring points overlap by only 0.80. So e and the figures that follow from it may be off, by an amount that we haven't tested.", "The remaining notes are on the crystal's structure and ground state.", "The crystal's relaxation moved far from the starting structure.", "At its size, the gap in r²SCAN is typically 20 to 40% too narrow, by our tests, and can be under half the real one."]}, "run_times": {"this_property": ["r²SCAN DFPT Γ-point phonons, permittivity and Born charges with their ground state (14 atoms, 80 k-points, 252-point k-mesh for the density and further k-points of its own for the field's response): 9.2 min on 16 vCPUs (Intel Xeon).", "r²SCAN single point with Berry-phase polarisation, 5 runs (14 atoms, 5×5×5 k-mesh): 18 to 28 s each on 4 vCPUs, summing to 1.8 min.", "r²SCAN single point with Berry-phase polarisation, 4 runs (14 atoms, 5×5×5 k-mesh): 9 to 13 s each on 16 vCPUs, summing to 42 s.", "Together these used 2.7 vCPU-hours."]}}